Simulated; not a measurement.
{"formula": "SrCr2SnO6", "space_group": "R3", "property": "electric field gradients and quadrupole couplings", "method": {"name": "r²SCAN+U (U = 1 eV on Cr)", "program": "dft", "known_error": "In our tests on 74 crystals, none a known magnet or with a U, 83 quadrupole couplings lay typically 10% from the measured ones, but small ones can be far off, and in four salts with nearly degenerate d orbitals Fe's Mössbauer splittings were mostly 1.6 to 3 times too large."}, "notes": ["The gradients are for atoms at rest. Vzz is the tensor's principal value of largest size. A coupling is the size of eQVzz/h, for the isotope's tabulated quadrupole moment Q (Stone, IAEA, INDC(NDS)-0833, 2021). A site's number counts its element's sites in the structure's order.", "Spin–orbit coupling is left out, which can move the gradients at and beside Sn. In our tests it moved some heavy elements' by next to nothing, and Bi's in Bi₂Se₃ by over half.", "The gradients are those of the magnetic state, whose order, uneven filling of the orbitals or slight distortion can give a site a gradient or an asymmetry that the structure's symmetry forbids. Where it makes a site's atoms differ, the largest is given. An NQR line leaves out the hyperfine field of that order, which would split it.", "The remaining notes are on the crystal's structure and ground state.", "In our tests on oxides, the gap in r²SCAN with a U missed measured ones by 0.5 eV on average, and was about as often too wide as too narrow.", "r²SCAN+U can choose the wrong magnetic order, or give one to a crystal that really has none."], "structure": {"cell": {"a": 5.349, "c": 13.913}, "sites": [["Sr", "3a", 0, 0, 0], ["Cr", "3a", 0, 0, 0.2347], ["Cr", "3a", 0, 0, 0.7384], ["Sn", "3a", 0, 0, 0.5318], ["O", "9b", 0.0336, 0.3331, 0.8151], ["O", "9b", 0.1134, 0.7613, 0.3072]], "relaxed_in": "r²SCAN+U (U = 1 eV on Cr)", "starting_structure": "a calculated one from the Alexandria database"}, "values": {"sites": {"Sr": {"Vzz_1e21_V_per_m2": 9.87, "asymmetry": 0.0, "isotope": "87Sr", "quadrupole_coupling_size_MHz": 72.8, "highest_NQR_line_MHz": 12.1}, "Cr1": {"Vzz_1e21_V_per_m2": 0.65, "asymmetry": 0.0, "isotope": "53Cr", "quadrupole_coupling_size_MHz": 2.37, "highest_NQR_line_MHz": 1.18}, "Cr2": {"Vzz_1e21_V_per_m2": -0.12, "asymmetry": 0.0, "isotope": "53Cr", "quadrupole_coupling_size_MHz": 0.437, "highest_NQR_line_MHz": 0.218}, "Sn": {"Vzz_1e21_V_per_m2": 5.49, "asymmetry": 0.0}, "O1": {"Vzz_1e21_V_per_m2": -7.75, "asymmetry": 0.67, "Vzz_axis": "at 89° to its shortest bond (to Cr)", "isotope": "17O", "quadrupole_coupling_size_MHz": 4.8, "highest_NQR_line_MHz": 1.34}, "O2": {"Vzz_1e21_V_per_m2": -6.85, "asymmetry": 0.56, "Vzz_axis": "at right angles to c", "isotope": "17O", "quadrupole_coupling_size_MHz": 4.24, "highest_NQR_line_MHz": 1.21}}}, "ground_state": {"method": "r²SCAN+U", "program": "dft", "energy_above_hull_meV_per_atom": 97, "magnetic_order": "antiferromagnetic"}, "notes_on_the_results": {"notes": ["By Löwdin's projections, O1's p orbital along the axis of Vzz holds 1.80 electrons, and the two across it 1.62 each on average; O2's p orbital along the axis of Vzz holds 1.78 electrons, and the two across it 1.63 each on average. These counts move charge from anions to cations, so they compare only between sites with like neighbours, and to about 0.03 electron. In our tests an imbalance of under 0.2 electron followed the gradient poorly."]}, "run_times": {"this_property": ["r²SCAN+U single point with electric field gradients (20 atoms, 196 k-points, spin-polarised): 21 s on 16 vCPUs (AMD EPYC).", "r²SCAN+U single point (20 atoms, 196 k-points, spin-polarised): 24 s on 16 vCPUs (AMD EPYC).", "Together these used 12 vCPU-minutes."]}}